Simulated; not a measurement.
{"formula": "SrMnS2", "space_group": "Cmcm", "property": "refractive index and optical absorption", "method": {"name": "r²SCAN by independent particles, moved to HSE06's gap, without excitons, local fields, phonons or spin–orbit coupling", "program": "dft", "known_error": "We have no test on magnets, and in our tests on 54 other crystals with direct gaps over 1.2 eV, it missed the refractive index measured below the gap by 3% on average."}, "notes": ["In a magnet one shift for all transitions is crude, and those within an ion's own shell, which colour many such crystals, are missing.", "The onsets share the error of HSE06's gap. In our tests on eight chalcogenides of divalent manganese, HSE06 missed the measured gap by 0.3 eV on average, and was about 1 eV too narrow in the one oxide.", "The remaining notes are on the crystal's structure and ground state.", "r²SCAN can choose the wrong magnetic order, or give one to a crystal that really has none."], "caution": "Some of these results are doubtful; see the notes after them.", "values": {"refractive_index_at_long_wavelengths": 2.27, "electronic_permittivity": 5.14, "refractive_index_at_589_nm": 2.39, "refractive_index_at_589_nm_by_polarisation": {"along a": 2.4, "along b": 2.41, "along c": 2.34}, "birefringence_at_long_wavelengths": 0.063, "birefringence_at_589_nm": 0.068, "abbe_number": 14, "onset_of_direct_absorption_at_1_per_μm_eV": 3.5, "onset_above_band_gap_eV": 0.32, "onset_of_direct_absorption_at_10_per_μm_eV": 3.85, "direct_absorption_at_589_nm_per_μm": 0, "efficiency_of_an_ideal_solar_cell_0.5_μm_thick_by_direct_absorption_percent": 1.4}, "structure": {"cell": {"a": 3.976, "b": 13.455, "c": 6.965}, "sites": [["Sr", "4c", 0, 0.3839, 0.25], ["Mn", "4c", 0, 0.1199, 0.25], ["S", "4a", 0, 0, 0], ["S", "4c", 0, 0.7155, 0.25]], "relaxed_in": "r²SCAN", "starting_structure": "a calculated one from the Alexandria database"}, "ground_state": {"method": "r²SCAN", "program": "dft", "energy_above_hull_meV_per_atom": 32, "magnetic_order": "antiferromagnetic"}, "notes_on_the_results": {"notes": ["Every transition is moved up by 0.90 eV, which makes the least direct gap 3.18 eV, as in HSE06. That is also its band gap.", "The transition across r²SCAN's least direct gap is forbidden or nearly so: its Kane energy 2|p|²/m is under 0.01 eV. The first transition at that point whose mean Kane energy is 1 eV or more lies 0.75 eV higher.", "Direct absorption that is under 1 per μm, but can still matter in a thick piece, begins at the least direct gap of 3.18 eV.", "Some polarisation reaches 1 per μm at 3.44 eV, and at 3.57 eV all of them do, a spread of 0.13 eV. By axis, it is first reached at 3.48 eV along a, 3.57 eV along b and 3.44 eV along c.", "Up to 10 eV, the mean ε₂, smoothed by 0.1 eV, has peaks of 7.2 at 4.7 eV and 6.0 at 8.0 eV.", "Sunlight (AM1.5G) offers 1.1 mA/cm² above the band gap of 3.18 eV, of which a film 500 nm thick on a mirror, with no reflection at its front, absorbs 0.5. With only the radiative loss of a perfect absorber with that gap, a film's efficiency would be 1.4%.", "The order of its spins splits polarisations that the given structure makes alike, so the spread of the onsets is unsure, and the birefringence may owe something to that order.", "The remaining notes are on the crystal's structure and ground state.", "Without a U, the gap in r²SCAN of a compound with moments on an open d shell can be several times too narrow."]}, "run_times": {"this_property": ["HSE06 single point with band energies (16 atoms, 3×3×3 k-mesh, bands at 7 k-points, spin-polarised): 27 s on 16 vCPUs (AMD EPYC).", "r²SCAN single point with independent-particle optics (16 atoms, 96 k-points, 184 bands, k·p interpolation between the k-points, spin-polarised): 82 s on 16 vCPUs (AMD EPYC).", "r²SCAN single point with independent-particle optics (16 atoms, 96 k-points, 1 k-point for the optics, 68 empty bands, spin-polarised): 36 s on 16 vCPUs (AMD EPYC).", "Together these used 39 vCPU-minutes."]}}